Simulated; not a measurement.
{"material": "amorphous SiO₂/largely crystalline HfO₂ with an oxide layer of 50% Be and 50% V, at 10.9×10¹⁴ cations/cm²", "family": "thinner and thicker dipole layers between amorphous silica and largely crystalline hafnia", "design": {"dopant": "V", "codopant": "Be", "share": 50, "cations": 12}, "added_cations_1e14_per_cm2": {"Be": 5.44, "V": 5.44}, "method": "Learned potentials made this structure. NEP89 quenched the two films, and PET-MAD relaxed them, and then, with every mass set to 25 u, melted the middle of the stack at 5000 K, held it at 3200 K for 4.5 ps, cooled it to 1400 K in 9 ps and then to 100 K, and relaxed it. r²SCAN at 500 eV (PAW, Γ point, dipole correction) then relaxed it for up to 12 steps, towards 0.12 eV/Å. Atoms tagged 0 stayed where the potentials put them, and those tagged 2 moved as one body. The undoped stacks' and crystalline oxides' values were calculated beforehand in the DFT code, with the same PAW files. A threshold shift is the vacuum step of a blank, which is the same stack with a layer of HfO₂, less this stack's. The blank's layer has as many cations as this one. What HSE06 adds to the blank is taken from a blank with eight. No cell was tested for whether bonds still join the silica to the hafnia.", "check_against_measurements": "At this dose the method failed its check. With La, Al and Y, mean shifts from the blank were 0.37 V off, where predicting no shift gives 0.29, though the three came out in the measured order. From the stack with no layer, which wasn't the check's zero, they were 0.20 V off. The measured values were interpolated or scaled from other doses, and the other elements and quantities are unchecked at this one. No measured shift was compared for Be. No measured shift was compared for V.", "limits": "There is no silicon channel, gate metal or fixed charge, and the layer was put at the interface by hand. The potentials have no explicit long-range electrostatics. PET-MAD's energies favour large dipoles more than r²SCAN's do, so it probably exaggerates differences between layers. The slab's free faces can set its gap. The melt's height is fixed by an assumed volume for each oxide, which the added thickness mostly repeats.", "note": "This is one small glass. Its step scatters from glass to glass by 0.6 to 1.2 V, depending on the layer, so only the mean of many is a prediction. A state's shares are as the DFT code divides it among the atoms, and another division would give other shares.", "zero_of_the_shifts": "The blank only adds HfO₂ to HfO₂, which should shift nothing, yet its vacuum step lies 0.41 ± 0.05 V from that of the stack with no layer, for an unknown cause. So the zero of these shifts is unsure by about that much, and those from the blank were mostly more negative than the measured ones. This layer's mean shift is negative from the blank and positive from the stack with no layer, so the calculation doesn't show which way it moves a threshold.", "threshold_shift_of_all_cells_V": {"mean": -0.042, "standard_error": 0.078, "cells": 124, "mean_from_the_stack_with_no_layer": 0.357}, "r2SCAN": {"vacuum_step_hafnia_less_silica_eV": -0.146, "slab_gap_eV": 1.874, "highest_filled_state_shares": {"Si": 0.0, "O": 0.94, "Hf": 0.04, "Be": 0.01, "V": 0.01}, "lowest_empty_state_shares": {"Si": 0.01, "O": 0.26, "Hf": 0.01, "Be": 0.01, "V": 0.71}, "threshold_shift_V": -0.594, "largest_force_left_eV_per_angstrom": 0.082, "dopants": {"Be": {"effective_coordination_number": 3.62, "oxygen_bond_angstrom": 1.619, "share_of_its_oxygens_on_Si": 0.25, "share_of_its_oxygens_on_Hf": 0.45}, "V": {"effective_coordination_number": 3.77, "oxygen_bond_angstrom": 1.715, "share_of_its_oxygens_on_Si": 0.17, "share_of_its_oxygens_on_Hf": 0.43}}, "Si_O_Si_bridges": 43, "oxygens_on_one_Si": 10, "O_O_bonds": 0}, "structure_from_the_learned_potentials": {"cell_angstrom": [10.5, 10.5, 31.0], "elements": "Si O O Si Si Si Si O O Si Si O Si O O O O O O Si O O Si O O O O Si O Si O Si O O O O O O Si O O O Si O Si O Si Si O Si O Si Si O O Si O O O O O O O Si O Si O O O O O O O O O O Hf O O O O O O Hf Hf O Hf Hf Hf Hf O Hf O O Hf Hf Hf O O O O O O Hf Hf O O O O O O O Hf O O Hf O O O O O Hf O Hf O O O O O O O Hf O Hf O Hf Hf O O O Hf O Hf Hf Be O O O O Be O O O O O O O O Be O V Be V Be O V O O Be V O O V O O O V", "tags": "111001111100101010001101100110101000101010111000011100101001101101110101111211211211111112111211211121221121112122111221211122121221121121112211111111111111111111111111111111111", "positions_angstrom": [[8.374, 0.228, 13.517], [3.958, 3.698, 11.048], [2.277, 10.462, 11.528], [3.596, 3.694, 6.71], [5.059, 10.08, 8.53], [7.53, 3.103, 12.439], [2.866, 6.387, 12.443], [9.093, 10.006, 12.292], [7.872, 1.638, 12.956], [1.796, 9.147, 12.327], [6.963, 6.134, 8.298], [6.933, 4.547, 8.588], [9.691, 9.281, 10.987], [4.485, 0.013, 5.32], [4.277, 0.787, 15.112], [4.47, 0.942, 7.834], [3.564, 2.989, 13.609], [0.477, 1.61, 7.977], [4.698, 9.013, 7.382], [1.615, 8.083, 7.169], [2.232, 6.059, 13.867], [10.475, 5.946, 9.376], [4.222, 6.594, 6.663], [8.467, 4.106, 13.27], [7.804, 3.406, 10.882], [10.227, 4.294, 7.319], [6.672, 10.283, 8.697], [3.564, 0.52, 10.798], [10.374, 4.503, 11.447], [5.058, 1.201, 6.317], [7.018, 6.541, 12.165], [3.952, 9.093, 5.919], [9.948, 10.359, 9.797], [4.401, 7.62, 5.382], [2.312, 8.982, 5.96], [0.42, 6.954, 7.097], [4.453, 5.972, 12.493], [8.428, 6.353, 7.595], [4.132, 2.941, 9.604], [5.656, 6.439, 7.406], [0.545, 8.57, 11.491], [4.059, 3.789, 8.258], [4.526, 2.827, 12.29], [3.112, 1.693, 9.779], [7.115, 3.195, 9.443], [4.502, 2.638, 5.866], [7.608, 0.792, 7.798], [0.862, 3.185, 7.794], [8.03, 2.126, 8.669], [7.179, 7.686, 10.973], [9.506, 0.42, 14.69], [0.914, 4.986, 10.29], [9.959, 5.845, 7.836], [2.048, 3.235, 6.694], [8.706, 8.071, 10.597], [10.395, 0.1, 8.231], [6.66, 7.006, 9.609], [1.39, 3.783, 9.221], [3.802, 5.15, 6.062], [4.308, 9.869, 9.932], [4.533, 1.233, 11.92], [8.996, 0.065, 7.369], [2.92, 8.004, 12.236], [5.782, 6.506, 13.225], [0.916, 9.347, 7.97], [9.885, 4.794, 12.943], [5.691, 2.471, 9.685], [0.795, 10.424, 19.127], [6.688, 1.162, 6.482], [2.11, 5.722, 11.124], [2.917, 7.122, 7.578], [6.381, 8.958, 11.512], [3.611, 7.455, 22.171], [0.462, 7.923, 18.261], [9.078, 7.528, 21.899], [6.738, 0.228, 25.68], [9.668, 7.956, 19.895], [9.278, 9.841, 20.864], [8.668, 6.004, 24.04], [5.625, 9.476, 19.103], [1.216, 3.656, 21.129], [9.932, 3.964, 23.299], [10.388, 5.892, 20.547], [4.181, 2.937, 19.601], [7.301, 5.034, 18.867], [4.005, 5.434, 15.89], [2.22, 9.785, 20.372], [5.05, 6.509, 21.222], [0.082, 2.305, 22.232], [5.266, 5.804, 24.55], [7.333, 4.112, 20.55], [5.54, 2.325, 22.788], [5.247, 1.327, 17.64], [3.578, 9.396, 24.508], [5.764, 10.12, 21.019], [10.343, 5.906, 22.644], [7.604, 7.582, 23.334], [7.666, 1.418, 16.278], [0.504, 3.882, 13.784], [3.876, 10.136, 21.655], [6.65, 4.806, 25.524], [1.397, 0.717, 21.582], [0.37, 7.505, 23.804], [5.498, 9.847, 24.49], [6.842, 8.122, 18.134], [0.949, 8.432, 21.066], [7.412, 2.671, 23.59], [6.358, 8.359, 21.722], [2.37, 10.274, 16.734], [4.017, 4.762, 20.774], [1.99, 2.467, 23.425], [9.034, 1.995, 20.935], [2.742, 0.539, 23.252], [6.064, 7.875, 24.66], [7.704, 1.946, 18.77], [4.281, 10.042, 17.537], [2.364, 7.367, 16.353], [6.383, 0.26, 22.873], [4.624, 4.091, 23.527], [3.872, 2.362, 21.575], [3.511, 6.536, 25.052], [2.838, 4.016, 22.444], [5.904, 6.718, 19.454], [0.707, 9.797, 15.602], [8.546, 9.262, 23.951], [9.89, 0.796, 23.395], [2.491, 3.241, 18.606], [8.903, 2.391, 25.629], [10.371, 8.038, 15.587], [1.839, 5.63, 23.017], [4.458, 1.282, 24.076], [9.381, 0.669, 19.31], [6.182, 1.705, 20.816], [8.18, 0.92, 24.51], [9.838, 3.032, 16.083], [10.195, 9.305, 22.697], [8.304, 4.047, 24.725], [5.578, 3.79, 18.491], [5.726, 9.004, 16.542], [6.217, 6.01, 22.762], [2.461, 7.663, 23.808], [1.457, 9.594, 23.556], [1.622, 1.439, 17.972], [0.624, 4.397, 19.324], [7.574, 2.569, 20.455], [2.025, 5.836, 18.683], [7.379, 3.96, 16.891], [9.201, 5.584, 15.994], [8.409, 9.388, 18.574], [6.176, 9.14, 12.968], [5.239, 3.14, 15.841], [6.28, 6.239, 17.067], [8.29, 6.871, 18.902], [9.324, 4.535, 18.361], [5.968, 3.348, 12.752], [1.359, 4.94, 16.11], [5.599, 7.995, 13.899], [6.211, 5.514, 14.475], [8.973, 4.24, 16.854], [7.762, 7.789, 15.467], [9.18, 6.937, 15.073], [2.504, 6.068, 15.377], [3.86, 2.324, 15.191], [9.269, 1.357, 15.993], [3.142, 8.572, 18.791], [6.726, 2.26, 17.364], [3.291, 0.792, 19.102], [1.482, 9.647, 13.829], [6.486, 8.709, 15.121], [2.034, 7.37, 18.012], [7.052, 9.905, 14.026], [2.106, 2.343, 15.902], [5.604, 5.063, 16.041], [0.127, 2.374, 18.893], [10.332, 0.662, 16.938], [9.706, 6.33, 13.452], [0.839, 3.565, 15.423]]}, "structure_after_r2SCAN": {"cell_angstrom": [10.5, 10.5, 31.0], "elements": "Si O O Si Si Si Si O O Si Si O Si O O O O O O Si O O Si O O O O Si O Si O Si O O O O O O Si O O O Si O Si O Si Si O Si O Si Si O O Si O O O O O O O Si O Si O O O O O O O O O O Hf O O O O O O Hf Hf O Hf Hf Hf Hf O Hf O O Hf Hf Hf O O O O O O Hf Hf O O O O O O O Hf O O Hf O O O O O Hf O Hf O O O O O O O Hf O Hf O Hf Hf O O O Hf O Hf Hf Be O O O O Be O O O O O O O O Be O V Be V Be O V O O Be V O O V O O O V", "tags": "111001111100101010001101100110101000101010111000011100101001101101110101111211211211111112111211211121221121112122111221211122121221121121112211111111111111111111111111111111111", "positions_angstrom": [[8.401, 0.169, 13.48], [3.998, 3.68, 11.064], [2.313, 10.448, 11.564], [3.596, 3.694, 6.71], [5.059, 10.08, 8.53], [7.572, 3.044, 12.411], [2.926, 6.349, 12.412], [9.156, 9.877, 12.317], [7.929, 1.545, 12.809], [1.825, 9.091, 12.283], [6.963, 6.134, 8.298], [6.933, 4.547, 8.588], [9.731, 9.244, 10.956], [4.485, 0.013, 5.32], [4.264, 0.682, 14.947], [4.47, 0.942, 7.834], [3.604, 2.965, 13.621], [0.477, 1.61, 7.977], [4.698, 9.013, 7.382], [1.615, 8.083, 7.169], [2.311, 5.985, 13.836], [10.472, 5.933, 9.379], [4.222, 6.594, 6.663], [8.528, 4.009, 13.267], [7.808, 3.439, 10.869], [10.227, 4.294, 7.319], [6.672, 10.283, 8.697], [3.581, 0.514, 10.807], [10.418, 4.444, 11.434], [5.058, 1.201, 6.317], [7.088, 6.532, 12.153], [3.952, 9.093, 5.919], [9.953, 10.368, 9.8], [4.401, 7.62, 5.382], [2.312, 8.982, 5.96], [0.42, 6.954, 7.097], [4.519, 5.951, 12.432], [8.428, 6.353, 7.595], [4.148, 2.94, 9.609], [5.656, 6.439, 7.406], [0.61, 8.533, 11.383], [4.059, 3.789, 8.258], [4.565, 2.798, 12.301], [3.124, 1.695, 9.796], [7.118, 3.198, 9.438], [4.502, 2.638, 5.866], [7.608, 0.792, 7.798], [0.862, 3.185, 7.794], [8.03, 2.126, 8.669], [7.219, 7.675, 10.958], [9.525, 0.396, 14.651], [0.93, 4.98, 10.283], [9.959, 5.845, 7.836], [2.048, 3.235, 6.694], [8.735, 8.052, 10.54], [10.395, 0.1, 8.231], [6.66, 7.001, 9.608], [1.39, 3.783, 9.221], [3.802, 5.15, 6.062], [4.311, 9.864, 9.93], [4.57, 1.212, 11.911], [8.996, 0.065, 7.369], [2.966, 7.966, 12.211], [5.837, 6.467, 13.195], [0.916, 9.347, 7.97], [9.959, 4.674, 12.946], [5.702, 2.462, 9.668], [0.729, 10.151, 19.109], [6.688, 1.162, 6.482], [2.139, 5.707, 11.098], [2.917, 7.122, 7.578], [6.422, 8.942, 11.508], [3.512, 7.076, 22.224], [0.412, 7.6, 18.305], [8.95, 7.202, 21.93], [6.598, -0.11, 25.711], [9.619, 7.614, 19.94], [9.22, 9.502, 20.856], [8.527, 5.666, 24.071], [5.522, 9.182, 19.138], [1.082, 3.341, 21.174], [9.792, 3.626, 23.33], [10.326, 5.609, 20.582], [4.14, 2.613, 19.676], [7.256, 4.758, 18.903], [4.055, 5.264, 15.803], [2.097, 9.481, 20.388], [4.952, 6.182, 21.244], [-0.054, 1.974, 22.27], [5.125, 5.467, 24.581], [7.341, 3.814, 20.564], [5.39, 2.01, 22.841], [5.191, 1.039, 17.543], [3.438, 9.058, 24.539], [5.626, 9.805, 21.065], [10.205, 5.572, 22.689], [7.464, 7.245, 23.365], [7.665, 1.332, 16.264], [0.559, 3.722, 13.754], [3.745, 9.791, 21.681], [6.51, 4.468, 25.555], [1.274, 0.395, 21.611], [0.23, 7.167, 23.835], [5.358, 9.509, 24.521], [6.769, 7.871, 18.185], [0.879, 8.117, 21.116], [7.271, 2.333, 23.621], [6.209, 8.032, 21.735], [2.353, 10.096, 16.713], [3.952, 4.402, 20.824], [1.849, 2.13, 23.456], [8.91, 1.636, 20.953], [2.602, 0.201, 23.284], [5.923, 7.537, 24.691], [7.616, 1.66, 18.771], [4.229, 9.776, 17.574], [2.397, 7.141, 16.396], [6.243, -0.078, 22.904], [4.483, 3.753, 23.558], [3.724, 2.012, 21.624], [3.371, 6.198, 25.083], [2.692, 3.68, 22.48], [5.822, 6.377, 19.464], [0.683, 9.718, 15.559], [8.406, 8.924, 23.982], [9.75, 0.458, 23.426], [2.454, 2.956, 18.657], [8.762, 2.054, 25.66], [10.394, 7.947, 15.66], [1.698, 5.292, 23.048], [4.318, 0.944, 24.107], [9.297, 0.367, 19.307], [6.046, 1.426, 20.834], [8.04, 0.582, 24.542], [9.836, 2.923, 16.074], [10.058, 8.98, 22.732], [8.164, 3.709, 24.756], [5.581, 3.426, 18.553], [5.735, 8.805, 16.549], [6.086, 5.665, 22.786], [2.321, 7.325, 23.839], [1.316, 9.256, 23.587], [1.569, 1.196, 18.017], [0.569, 4.119, 19.363], [7.483, 2.256, 20.464], [1.998, 5.534, 18.71], [7.335, 3.807, 16.904], [9.186, 5.48, 16.024], [8.323, 9.143, 18.548], [6.203, 9.11, 12.966], [5.241, 2.976, 15.868], [6.269, 6.078, 17.024], [8.202, 6.615, 18.95], [9.31, 4.334, 18.359], [6.019, 3.274, 12.769], [1.406, 4.777, 16.038], [5.616, 7.948, 13.873], [6.261, 5.43, 14.413], [8.939, 4.107, 16.851], [7.804, 7.658, 15.258], [9.245, 6.818, 15.074], [2.58, 5.926, 15.346], [3.852, 2.195, 15.167], [9.256, 1.267, 15.991], [3.05, 8.294, 18.836], [6.638, 2.055, 17.374], [3.258, 0.512, 19.13], [1.444, 9.515, 13.787], [6.503, 8.603, 15.117], [1.99, 7.076, 18.039], [7.072, 9.876, 14.023], [2.1, 2.155, 15.874], [5.659, 4.911, 15.957], [0.055, 2.109, 18.937], [10.286, 0.508, 16.934], [9.831, 6.203, 13.485], [0.857, 3.395, 15.405]]}, "run_times": ["melt and quench of 2 cells with the learned potential PET-MAD, 64 runs (177 atoms): 2,160 to 5,797 s each on 4 vCPUs (AMD EPYC, Intel Xeon).", "r²SCAN relaxation, 128 runs (177 atoms): 133 to 955 s each on 16 vCPUs (AMD EPYC, Intel Xeon).", "HSE06 single point, 4 runs (177 atoms): 702 to 1,275 s each on 16 vCPUs (AMD EPYC, Intel Xeon)."]}